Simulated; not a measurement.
{"formula": "LiHoSe2", "space_group": "R-3m", "property": "Bader charges", "method": {"name": "r²SCAN, with Bader's analysis of the density", "program": "our DFT code", "known_error": "In our tests on ten compounds of lanthanides with 4f in the core, our DFT code's charge on the lanthanide was 0.03 to 0.08 e higher than VASP's, and no other element's differed by more."}, "notes": ["A Bader charge is not an oxidation state: in a salt it's usually smaller, and in an alloy it also counts how the atoms share the space.", "Our own script averages the atoms' charges, and gives any maximum of the density on a bond between two like atoms of a non-metal or metalloid to those atoms.", "The remaining notes are on the crystal's structure and ground state.", "Ho is calculated as trivalent, with its 4f electrons held in the core, so their moment and levels are left out. Its PAW file is pslibrary's, regenerated with an added f projector that was set by agreement with VASP.", "The gap in r²SCAN is typically 20 to 30% too narrow, by our tests."], "caution": "The crystal's structure or ground state is in some doubt; see the notes after the results.", "structure": {"cell": {"a": 4.036, "c": 19.444}, "sites": [["Li", "3a", 0, 0, 0], ["Ho", "3b", 0, 0, 0.5], ["Se", "6c", 0, 0, 0.2501]], "relaxed_in": "r²SCAN", "starting_structure": "a calculated one from the Materials Project"}, "values": {"mean_charges_e": {"Li": 0.91, "Ho": 1.89, "Se": -1.4}, "mean_basin_volumes_Å3": {"Li": 4.1, "Ho": 15.7, "Se": 35.8}}, "ground_state": {"method": "r²SCAN", "program": "our DFT code", "energy_above_hull_meV_per_atom": 0, "magnetic_order_without_4f_moments": "none"}, "notes_on_the_results": {"notes": ["The remaining notes are on the crystal's structure and ground state.", "Learned potentials relaxed some other structures of this formula and put them higher, and DFT didn't calculate them, so one may still be lower."]}, "run_times": {"this_property": ["Our DFT code, r²SCAN single point with Bader charges (4 atoms, 500 k-points): 7 s on 4 vCPUs (AMD EPYC)."]}}